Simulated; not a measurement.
{"material": "amorphous Y₃₉Hf₃₈La₂₃ oxynitride with 45% N", "family": "amorphous high-κ oxides", "design": {"base": "La", "second": "Hf", "second_percent": 38, "third": "Y", "third_percent": 39, "fourth": null, "fourth_percent": 0, "nitrogen": 45}, "nominal_atomic_percent": {"Hf": 15.97, "La": 9.67, "N": 26.09, "O": 31.89, "Y": 16.39}, "method": "One cell of this glass, which learned potentials quenched from the melt and DFT then relaxed. One cell's values scatter about the glass's. Springs kept the hot anions from pairing. So fast a quench leaves more disorder than a real glass has, and the composition may really crystallise or unmix. VASP then calculated the cells in r²SCAN+rVV10 at one k-point, without spin. A cell counts as relaxed if no force is over 0.15 eV/Å. A learned potential proposes how the ions follow a strain or a field, and directions in which it slides are pinned. That can leave one cell's modulus a fifth too high. The moduli are Voigt's averages, an upper bound. Neighbours are counted within 1.32 times the cation's usual distance to its three nearest anions, and their means are over the cations. The mean bond length averages each kind of bond's median. The formation energy is from the elements' crystals and molecules, whose runs had their own cutoff and k-meshes, with no correction. The electrons' responses are plain r²SCAN's. The spectrum is of independent electrons on a finer mesh, with the empty bands raised by HSE06's shift. Tauc's line is fitted where α is 30,000 to 200,000 per cm, and no gap is given where it ends well below the cells' lowest transitions. The index is at 633 nm, from ε∞ in a finite field, with that spectrum's dispersion.", "check_against_measurements": {"summary": "Against measurements on dense films and bulk glasses of oxides and oxynitrides, this method's mean error, and its root-mean-square error in a change, were: density 1% low and 5% (45 cases); Young's modulus 18% low and 21% (29 cases); index 1% high and 3% (34 cases); dielectric constant κ 3% low and 37% (76 cases); Tauc gap 13% low and 23% (31 cases, and 1 with no value). Over amorphous materials of all sorts, they were 1% high and 2% for 50 bond lengths, and 1% high and 13% for 53 coordination numbers. No formation energy or thermal conductivity was compared.", "properties": {"density": {"bar": "met", "least_change_taken_as_resolved": "12%"}, "Young's modulus": {"bar": "missed, with an error in a change of 21% (23% among films), against a bar of 11% and 64% for predicting no change", "least_change_taken_as_resolved": "26%"}, "refractive index": {"bar": "missed, with an error in a change of 4.1% among films, against a bar of 3.5% and 19% for predicting no change", "least_change_taken_as_resolved": "7%"}, "dielectric constant κ": {"bar": "missed, with an error in a change of 37% (45% among films), against a bar of 15% and 90% for predicting no change", "least_change_taken_as_resolved": "57%"}, "Tauc gap": {"bar": "missed, with an error in a change of 23%, against a bar of 9% and 39% for predicting no change", "least_change_taken_as_resolved": "26%"}, "mean bond length": {"bar": "missed, with an error in a change of 2.7% among films, against a bar of 2% and 22% for predicting no change", "least_change_taken_as_resolved": "4%"}, "mean coordination number": {"bar": "missed, with an error in a change of 13% (15% among films), against a bar of 10% and 69% for predicting no change", "least_change_taken_as_resolved": "17%"}}}, "atoms_in_the_cell": {"Hf": 16, "La": 9, "N": 26, "O": 32, "Y": 17}, "density_g_per_cm3": 6.958, "youngs_modulus_gpa": 104.566, "mean_coordination": 5.452, "mean_bond_length_angstrom": 2.27, "formation_energy_ev_per_atom": -2.786, "static_dielectric_constant": 22.285, "refractive_index": 2.344, "tauc_gap_ev": 3.085, "bulk_modulus_gpa": 108.713, "shear_modulus_gpa": 39.026, "electronic_dielectric_constant": 5.144, "hse06_gap_between_levels_at_gamma_ev": 2.921, "failures": [], "structure_from_the_learned_potential": {"cubic_cell_side_angstrom": 11.579, "positions_angstrom": {"Hf": [[5.118, 2.962, 2.915], [7.842, 1.975, 8.288], [8.382, 4.203, 5.191], [11.337, 11.064, 0.216], [11.019, 0.47, 8.453], [5.951, 7.154, 6.879], [1.861, 2.906, 7.664], [4.789, 3.369, 8.188], [9.568, 7.385, 7.616], [6.573, 3.58, 0.213], [5.38, 1.384, 5.519], [8.733, 10.544, 9.557], [8.85, 10.048, 2.354], [11.399, 9.342, 5.258], [2.632, 0.221, 10.155], [3.632, 2.875, 11.139]], "La": [[5.225, 9.372, 4.283], [0.923, 8.946, 8.621], [5.819, 11.454, 0.506], [5.112, 10.17, 8.31], [2.681, 6.311, 6.827], [8.375, 10.634, 5.949], [7.538, 5.159, 9.153], [4.107, 6.248, 9.85], [11.406, 5.499, 4.554]], "N": [[6.612, 3.1, 4.352], [0.0, 10.904, 6.759], [2.4, 1.249, 0.373], [5.216, 4.094, 10.333], [2.373, 4.345, 0.145], [9.891, 10.813, 3.966], [7.487, 8.542, 2.85], [9.973, 0.24, 10.404], [1.104, 4.417, 6.38], [7.801, 2.839, 10.144], [3.35, 1.918, 9.264], [9.992, 8.99, 9.104], [4.044, 1.508, 3.84], [3.878, 4.393, 3.53], [5.285, 2.204, 0.892], [9.738, 5.769, 6.256], [10.367, 6.047, 9.212], [6.033, 1.751, 7.529], [0.052, 2.392, 8.559], [8.917, 0.24, 7.955], [4.467, 7.28, 5.428], [5.561, 5.286, 7.819], [9.627, 8.67, 6.016], [10.118, 9.467, 0.792], [9.174, 5.291, 3.559], [9.614, 2.572, 4.767]], "O": [[10.953, 1.112, 1.232], [5.119, 7.801, 11.308], [6.492, 9.168, 6.375], [8.003, 6.093, 11.535], [7.104, 6.145, 5.386], [1.962, 7.259, 0.815], [1.429, 10.067, 1.135], [2.77, 10.535, 8.282], [4.347, 10.359, 2.146], [4.514, 7.31, 2.429], [6.824, 0.241, 4.599], [7.829, 0.018, 1.69], [8.47, 3.627, 7.378], [4.558, 7.945, 8.23], [6.813, 10.556, 10.095], [1.51, 1.606, 6.079], [1.142, 4.533, 2.872], [2.944, 4.488, 8.473], [10.915, 3.875, 0.215], [1.034, 8.088, 6.407], [11.132, 7.814, 3.766], [3.799, 2.852, 6.443], [1.867, 6.935, 9.324], [1.514, 10.472, 4.305], [6.102, 4.938, 1.75], [4.512, 11.123, 6.018], [7.685, 7.303, 8.226], [0.751, 11.046, 9.911], [1.162, 1.717, 3.291], [10.86, 6.604, 0.647], [8.311, 3.022, 1.4], [3.999, 10.484, 10.763]], "Y": [[0.913, 2.817, 1.366], [2.86, 5.575, 1.938], [3.5, 8.85, 0.78], [2.322, 11.223, 6.226], [9.389, 5.012, 1.435], [6.424, 7.121, 1.258], [9.584, 2.19, 11.359], [2.412, 3.078, 4.56], [8.731, 7.327, 4.424], [0.655, 5.596, 10.765], [0.233, 8.254, 1.763], [2.535, 0.098, 2.564], [10.627, 4.329, 7.689], [5.406, 5.854, 4.016], [9.551, 7.577, 10.813], [11.243, 1.01, 4.75], [8.16, 1.63, 3.327]]}}, "structure_relaxed_by_dft": {"cubic_cell_side_angstrom": 11.572, "positions_angstrom": {"Hf": [[5.088, 2.958, 2.922], [7.86, 1.96, 8.285], [8.389, 4.2, 5.202], [11.35, 11.072, 0.216], [11.029, 0.458, 8.452], [5.951, 7.147, 6.882], [1.872, 2.896, 7.659], [4.792, 3.359, 8.184], [9.584, 7.394, 7.596], [6.558, 3.616, 0.223], [5.372, 1.389, 5.521], [8.752, 10.534, 9.575], [8.869, 10.055, 2.347], [11.383, 9.351, 5.225], [2.631, 0.208, 10.135], [3.623, 2.868, 11.134]], "La": [[5.246, 9.411, 4.286], [0.925, 8.939, 8.586], [5.812, 11.459, 0.511], [5.112, 10.166, 8.309], [2.675, 6.301, 6.841], [8.371, 10.648, 5.951], [7.57, 5.15, 9.132], [4.109, 6.248, 9.865], [11.439, 5.608, 4.58]], "N": [[6.585, 3.078, 4.352], [0.018, 10.866, 6.774], [2.388, 1.244, 0.371], [5.2, 4.088, 10.325], [2.372, 4.336, 0.159], [9.91, 10.799, 3.958], [7.501, 8.561, 2.844], [9.995, 0.247, 10.403], [1.125, 4.418, 6.363], [7.791, 2.826, 10.133], [3.344, 1.916, 9.246], [10.011, 8.98, 9.1], [4.02, 1.503, 3.848], [3.838, 4.399, 3.52], [5.273, 2.222, 0.9], [9.725, 5.757, 6.257], [10.345, 6.023, 9.212], [6.048, 1.742, 7.524], [0.048, 2.381, 8.526], [8.933, 0.223, 7.968], [4.448, 7.275, 5.44], [5.568, 5.278, 7.823], [9.599, 8.668, 5.989], [10.119, 9.47, 0.776], [9.21, 5.283, 3.575], [9.562, 2.511, 4.799]], "O": [[10.944, 1.097, 1.268], [5.141, 7.796, 11.312], [6.499, 9.149, 6.372], [7.984, 6.057, 11.531], [7.09, 6.127, 5.367], [1.978, 7.268, 0.788], [1.445, 10.062, 1.116], [2.773, 10.541, 8.274], [4.365, 10.36, 2.147], [4.507, 7.318, 2.429], [6.791, 0.203, 4.58], [7.856, 0.035, 1.662], [8.483, 3.611, 7.372], [4.576, 7.935, 8.24], [6.824, 10.579, 10.081], [1.506, 1.597, 6.078], [1.088, 4.565, 2.875], [2.935, 4.484, 8.475], [10.899, 3.856, 0.213], [0.942, 8.004, 6.382], [11.111, 7.866, 3.72], [3.801, 2.837, 6.442], [1.854, 6.95, 9.345], [1.518, 10.448, 4.288], [6.088, 4.946, 1.766], [4.515, 11.12, 6.027], [7.7, 7.296, 8.202], [0.756, 11.032, 9.893], [1.162, 1.727, 3.295], [10.858, 6.606, 0.624], [8.281, 3.038, 1.416], [4.016, 10.482, 10.751]], "Y": [[0.897, 2.818, 1.378], [2.819, 5.59, 1.939], [3.52, 8.85, 0.785], [2.325, 11.218, 6.203], [9.412, 5.002, 1.454], [6.423, 7.114, 1.269], [9.548, 2.167, 11.394], [2.376, 3.094, 4.572], [8.707, 7.32, 4.418], [0.645, 5.578, 10.738], [0.247, 8.257, 1.729], [2.541, 0.112, 2.564], [10.637, 4.322, 7.678], [5.367, 5.853, 4.018], [9.527, 7.548, 10.796], [11.23, 1.011, 4.739], [8.135, 1.631, 3.324]]}}, "run_times": ["melt and quench on the learned potential PET-MAD-S 1.6 (with VASP's single points, to correct its pressure), 6 runs (100 to 102 atoms): 7,806 to 11,979 s each on 4 vCPUs (AMD EPYC).", "r²SCAN+rVV10 relaxation in VASP, 6 runs (100 to 102 atoms): 567 to 3,722 s each on 16 vCPUs (AMD EPYC, Intel Xeon).", "r²SCAN response to a field in VASP, 4 runs (100 to 102 atoms): 2,388 to 12,914 s each on 16 vCPUs (AMD EPYC, Intel Xeon).", "r²SCAN+rVV10 force constants in VASP, 4 runs (100 to 102 atoms): 913 to 1,602 s each on 16 vCPUs (AMD EPYC, Intel Xeon).", "r²SCAN+rVV10 elastic constants in VASP, 6 runs (100 to 102 atoms): 1,638 to 4,686 s each on 16 vCPUs (AMD EPYC, Intel Xeon).", "HSE06 levels in VASP, 4 runs (100 to 102 atoms): 408 to 698 s each on 16 vCPUs (AMD EPYC, Intel Xeon).", "r²SCAN optical spectrum in VASP, 4 runs (100 to 102 atoms): 1,087 to 2,313 s each on 16 vCPUs (AMD EPYC, Intel Xeon)."]}